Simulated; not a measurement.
{"formula": "Ba8Pt2AuIn", "space_group": "P2/m", "property": "relaxed structure and formation energy", "method": {"name": "r²SCAN", "program": "our DFT code", "known_error": "On alloys and other crystals with few anions or none in our tests, it missed measured formation enthalpies by 0.05 eV per atom and volumes by 1.5% on average. Its competing phases and elements may have used any of our builds. Put on one zero, their energies agreed within 0.13 meV per atom in nine of ten, but about one magnetic run in fifty ended in another state."}, "notes": ["A learned potential took the relaxation's first steps, and DFT finished it. No distortion of lower symmetry was looked for, except any that an order of spins or orbitals brings, so the crystal may be unstable against one.", "The values with spin–orbit coupling rest on a further run, with no atom moved. All the others leave it out. In our tests on six compounds, our DFT code and VASP differed by 0.01 eV per atom on average in the coupling's effect on the formation energy.", "The hull is built from a list of measured and predicted phases of these elements, in the same method. Most of those were relaxed by a learned potential and then loosely by DFT, which in a few left the potential's cell as it was.", "In our tests the cohesive energies of 22 transition metals missed by 0.4 eV per atom on average, and a compound carries its elements' errors in proportion.", "The states at the Fermi level are averaged over about 0.1 eV.", "A label such as Ba1 counts that element's sites, in the structure's order.", "The formation energy is relative to bcc Ba, fcc Pt, fcc Au and tetragonal In.", "Our list of phases has no other structure of this formula, so none was compared."], "values": {"formation_energy_eV_per_atom": -0.554, "energy_above_hull_meV_per_atom": 62, "cohesive_energy_eV_per_atom": 3.34, "band_gap_eV": 0.0, "states_at_fermi_level_per_eV_per_atom": 0.8, "unenhanced_sommerfeld_coefficient_mJ_per_K2_per_mol_of_atoms": 1.89, "density_g_per_cm3": 5.12, "volume_Å3_per_atom": 48.66, "magnetic_order": "none", "formation_energy_with_spin_orbit_eV_per_atom": -0.529, "band_gap_with_spin_orbit_eV": 0.0, "states_at_fermi_level_with_spin_orbit_per_eV_per_atom": 0.79, "dimensions_of_bonding": 3, "is_polar": false, "nearest_neighbours_Å": {"Ba–Pt": 3.14, "Ba–Au": 3.26, "Ba–In": 3.47}, "neighbours": {"Ba1": "2 Pt at 3.21 Å and 1 Au at 3.40 Å", "Ba2": "2 Pt at 3.20 Å and 1 In at 3.49 Å", "Ba3": "1 Pt at 3.14 Å, 1 Au at 3.26 Å and 1 In at 3.47 Å", "Pt": "6 Ba (2 at 3.14, 2 at 3.20 and 2 at 3.21 Å) [octahedron, angles 80 to 98°]", "Au": "6 Ba (4 at 3.26 and 2 at 3.40 Å) [octahedron]", "In": "6 Ba (4 at 3.47 and 2 at 3.49 Å) [octahedron, angles 85 to 95°]"}, "lowest_mixture_of_other_formulas": [{"formula": "Ba2Pt", "space_group": "R-3m", "share_of_atoms": 0.386, "formation_energy_eV_per_atom": -0.723, "structure_is_from": "Alexandria"}, {"formula": "Ba28In11", "space_group": "Imm2", "share_of_atoms": 0.295, "formation_energy_eV_per_atom": -0.395, "structure_is_by_analogy": true}, {"formula": "BaAu", "space_group": "Pnma", "share_of_atoms": 0.167, "formation_energy_eV_per_atom": -0.789, "structure_is_from": "the Materials Project"}, {"formula": "Ba3Pt", "space_group": "R-3", "share_of_atoms": 0.151, "formation_energy_eV_per_atom": -0.579, "structure_is_from": "our own calculations"}], "energy_above_that_mixture_meV_per_atom": 62}, "structure": {"cell": {"a": 7.675, "b": 9.67, "c": 7.868, "beta": 90.65}, "sites": [["Ba", "2m", 0.2127, 0, 0.8249], ["Ba", "2n", 0.2073, 0.5, 0.837], ["Ba", "4o", 0.2665, 0.2348, 0.3056], ["Pt", "2i", 0, 0.2468, 0], ["Au", "1g", 0.5, 0, 0.5], ["In", "1h", 0.5, 0.5, 0.5]], "relaxed_in": "r²SCAN", "before_relaxation": {"source": "a calculated one from the Alexandria database", "space_group": "P2/m", "cell": {"a": 7.665, "b": 9.672, "c": 7.962, "beta": 90.36}, "sites": [["Ba", "2m", 0.2243, 0, 0.8344], ["Ba", "2n", 0.2191, 0.5, 0.8475], ["Ba", "4o", 0.2532, 0.2358, 0.3158], ["Pt", "2i", 0, 0.247, 0], ["Au", "1g", 0.5, 0, 0.5], ["In", "1h", 0.5, 0.5, 0.5]]}}, "notes_on_the_results": {"notes": ["No moments survive from a start with parallel spins."]}, "run_times": {"relaxation_and_ground_state": ["The learned potential PET-MAD, first guess at the structure, which DFT may not use (12 atoms): 9 s on 4 vCPUs (AMD EPYC).", "Our DFT code, r²SCAN single point, 2 runs (12 atoms): 27 s (60 k-points, light settings) and 1.8 min (3×3×3 k-mesh, spin-polarised) on 4 vCPUs (Intel Xeon).", "Our DFT code, r²SCAN single point (12 atoms, 60 k-points, spin-polarised, light settings): 33 s on 16 vCPUs (Intel Xeon).", "Our DFT code, r²SCAN relaxation, 2 runs (12 atoms): 12 s (150 k-points, 2 steps) and 15 s (72 k-points, 7 steps) on 16 vCPUs (AMD EPYC).", "Our DFT code, r²SCAN single point with band energies (12 atoms, 72 k-points, bands at 138 k-points): 15 s on 16 vCPUs (AMD EPYC).", "Our DFT code, r²SCAN single point with density of states (12 atoms, 36 k-points, 288-point k-mesh for the density of states): 9 s on 16 vCPUs (AMD EPYC).", "Our DFT code, r²SCAN+SOC single point with density of states (12 atoms, 36 k-points, 288-point k-mesh for the density of states): 53 s on 16 vCPUs (AMD EPYC).", "Together these used 46 vCPU-minutes."]}}